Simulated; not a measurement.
{"formula": "WFe14Ge", "space_group": "Cmmm", "property": "magnetic ground state among collinear orders", "method": {"name": "r²SCAN", "program": "dft", "known_error": "On metals of V to Ni other than oxides and halides in our tests, it told rightly whether a magnet has a net moment or is an antiferromagnet in 82 of 96, made strong magnets' net moments 14% too large on average, and gave moments to 13 of 22 that have no magnetic order. Its competing phases and elements may have used any of our builds. Put on one zero, their energies agreed within 0.13 meV per atom in nine of ten, but about one magnetic run in fifty ended in another state."}, "notes": ["The moments are spins alone, and a site's is that within a sphere whose radius is about 0.4 of its atom's shortest bond.", "A label such as Fe1 counts that element's sites, in the structure's order.", "The values with spin–orbit coupling rest on a further run, with no atom moved and the spins started along c. All the others leave it out.", "Moments that are too large can reverse the polarisation's sign, as they do in iron.", "r²SCAN puts the magnetic metals Cr, Fe and Co too low in energy beside many of their compounds, so one that has been made can seem unstable, most of all where that element is among its competing phases.", "In our tests r²SCAN made most magnetic metals' net moments too large, a few by over half. A weak moment can be several times too large, and even a large one may not be real."], "caution": "Some of these results are doubtful; see the notes after them.", "structure": {"cell": {"a": 5.817, "b": 8.138, "c": 8.137}, "sites": [["W", "2a", 0, 0, 0], ["Fe", "2c", 0.5, 0, 0.5], ["Fe", "2d", 0, 0, 0.5], ["Fe", "4e", 0.25, 0.25, 0], ["Fe", "4f", 0.25, 0.25, 0.5], ["Fe", "8n", 0, 0.2513, 0.2501], ["Fe", "8o", 0.249, 0, 0.2571], ["Ge", "2b", 0.5, 0, 0]], "relaxed_in": "r²SCAN", "starting_structure": "a calculated one from the Alexandria database"}, "values": {"magnetic_order": "ferrimagnetic", "kind_of_order_is_decided_in_this_method": true, "net_moment_μB_per_formula_unit": 34.68, "magnetisation_T": 2.1, "site_moments_μB": {"W": -0.54, "Fe1": 2.82, "Fe2": 2.72, "Fe3": 2.33, "Fe4": 2.83, "Fe5": 2.78, "Fe6": 2.6, "Ge": -0.08}, "spin_polarisation_at_fermi_level_percent": -31, "with_spin_orbit": {"sizes_of_spin_moments_μB": {"W": 0.53, "Fe": {"from": 2.34, "to": 2.85}}, "net_spin_moment_μB_per_formula_unit": 34.94}, "without_it_on_the_same_k_points": {"sizes_of_spin_moments_μB": {"W": 0.54, "Fe": {"from": 2.34, "to": 2.85}}, "net_spin_moment_μB_per_formula_unit": 34.94}, "list_of_orders": [{"order": "parallel spins on Fe1, Fe2, Fe3, Fe4, Fe5 and Fe6 with W opposed", "energy_meV_per_magnetic_atom": 0}, {"order": "spins opposed in none of the Fe2–Fe6 pairs at 2.45 Å, none of the Fe1–Fe6 pairs at 2.46 Å, none of the Fe4–Fe5 pairs at 2.50 Å and half of the Fe3–Fe5 pairs at 2.50 Å", "energy_meV_per_magnetic_atom": 35}, {"order": "spins opposed in none of the Fe2–Fe6 pairs at 2.45 Å, none of the Fe1–Fe6 pairs at 2.46 Å, half of the Fe4–Fe5 pairs at 2.50 Å and none of the Fe3–Fe5 pairs at 2.50 Å", "energy_meV_per_magnetic_atom": 93}, {"order": "spins opposed in all of the Fe2–Fe6 pairs at 2.45 Å, none of the Fe1–Fe6 pairs at 2.46 Å, none of the Fe4–Fe5 pairs at 2.50 Å and none of the Fe3–Fe5 pairs at 2.50 Å", "energy_meV_per_magnetic_atom": 94}]}, "ground_state": {"method": "r²SCAN", "program": "dft", "energy_above_hull_meV_per_atom": 62}, "notes_on_the_results": {"notes": ["By their coarse meshes of k-points, the list's energies can be several meV off.", "The polarisation is averaged over about 0.1 eV, and is negative since it favours the minority spin.", "This is the lowest state found from 49 collinear starts. The list's distances and energies, per Fe, are from rougher runs with fewer k-points, on the structure relaxed from parallel spins. With the two compared states relaxed and with the full k-points, the best other state whose large spins aren't parallel lies 33 meV per Fe higher. The list leaves out further states, from +107 up."]}}